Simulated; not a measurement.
{"formula": "EuGa2As2O7", "space_group": "R32", "property": "lattice thermal conductivity", "of": {"temperature_K": 600}, "method": {"name": "the phonons' Boltzmann equation with three-phonon, four-phonon and isotope scattering but none by spins, and wave-like tunnelling between branches, on forces from r²SCAN", "program": "The DFT code, phono3py 4.13 and FourPhonon 1.3, with our own scripts for the force constants", "known_error": "In our tests near 300 K, some in PBEsol, crystals that were too anharmonic for this method or had imaginary modes came out at 0.3 to 4 times the measured value."}, "notes": ["The crystal is taken as perfectly ordered, and any mixing of its elements on one kind of site, as in a solid solution, would usually lower the conductivity, and greatly if their masses differ widely.", "The forces are those of the ferromagnetic state that was calculated, at 0 K. Heat that the spins carry is left out, and so is their scattering of phonons. That scattering would lower the lattice's part, above all where the spins are disordered. In our test at 300 K, MnF₂, MnO and MnTe, and NiO and Fe₂O₃ with a U, came out at 0.7 to 1.4 times their measured conductivities, but Cr₂O₃ at 3.4 times.", "An element's sites are numbered in the order in which the structure lists them.", "Wavevectors q are in the reciprocal axes of the conventional cell.", "The remaining notes are on the crystal's structure and ground state.", "r²SCAN can make the volume of a compound of divalent Eu 5% too small.", "r²SCAN puts europium's filled 4f states too high, so the real gap may be much wider than r²SCAN's.", "r²SCAN can choose the wrong magnetic order, or give one to a crystal that really has none."], "caution": "Some of these results are doubtful; see the notes after them.", "structure": {"cell": {"a": 5.255, "c": 24.206}, "sites": [["Eu", "3a", 0, 0, 0], ["Ga", "6c", 0, 0, 0.4271], ["As", "6c", 0, 0, 0.231], ["O", "3b", 0, 0, 0.5], ["O", "18f", 0.0212, 0.3989, 0.9356]], "relaxed_in": "r²SCAN", "starting_structure": "a calculated one from the Alexandria database"}, "values": {"conductivity_W_per_m_K": null}, "ground_state": {"method": "r²SCAN", "program": "dft", "energy_above_hull_meV_per_atom": 48, "magnetic_order": "ferromagnetic", "kind_of_order_is_decided_in_this_method": false}, "notes_on_the_results": {"notes": ["The conductivity isn't settled, since the calculation gives its phonons a mean width of 43.9% of their frequencies, counting none as over 100%, which is too wide for the method, whose limit is 8%. That width may be the method's error, since the crystal has stiff bonds, with phonons up to 980 cm⁻¹, and where such bonds swing, as in a molecular ion, this method can overstate four-phonon scattering. Without four-phonon scattering, whose calculated rates are unsure once they are so high, the mean width would be 6.5%. The fitted force constants give no imaginary phonon.", "The solution itself came to 0.66 W/(m K), as a mean over directions. That and the figures below may be far off, and count as no values. In our tests, crystals that were too anharmonic mostly came out at 0.4 to 0.9 times their measured conductivities, but CuI at 4 times. The force constants were fitted to the forces in 118 randomly displaced supercells, with Born charges found by perturbation theory with PBEsol+U, on the crystal as relaxed in that, with a U of 8.8 eV on Eu.", "By direction, the solution came to 0.68 W/(m K) in the plane of a and b, and 0.63 along c.", "The heat capacity is 2.38 MJ/(m³ K). In displacements as large as classical thermal motion's, the cubic forces are 24% of the harmonic ones. The strongest bonds set that figure, which says little of a loosely held atom. Over all the modes, most of which carry little heat, the phonons' widths are on average 43.9% of their frequencies, and would be 6.5% without four-phonon scattering. Four-phonon collisions make 51% of the scattering of those that carry the heat.", "Half of the heat is carried by phonons below 269 cm⁻¹, and nine tenths below 702, in a spectrum that reaches 980 and whose widest gap runs from 327 to 528. Half is carried by free paths of over 0.30 nm, in modes that hold 3.2% of the heat capacity. Half is carried by phonons that are faster than 2.0 km/s, and half by those that live longer than 0.17 ps. These medians follow whichever modes still carry the heat, so more scattering can raise them.", "By frequency, in steps of 100 cm⁻¹ from zero, the shares of the heat are 27, 11, 19, 1, 0, 10, 21 and 11%. By branch, counted from the lowest at each wavevector, the first 6 carry 9, 8, 6, 1, 1 and 1%, and the other 30 together 75%.", "These are the 8 modes with the largest shares of the heat on this mesh of 729 wavevectors, each with its number of equivalent wavevectors, its frequency, speed and lifetime, and their joint share: branch 3 at q = (0, 0, 1/3), ×2, 20 cm⁻¹, 4.4 km/s, 2.3 ps, 3.2%; branch 1 at q = (0, 0, 1/3), ×2, 4 cm⁻¹, 2.2 km/s, 9.6 ps, 3.2%; branch 33 at q = (0, 1/9, 1/3), ×6, 704 cm⁻¹, 7.5 km/s, 0.20 ps, 2.0%; branch 33 at q = (1/9, 0, 1/3), ×6, 703 cm⁻¹, 7.5 km/s, 0.18 ps, 1.9%; branch 2 at q = (1/9, 1/9, 1/3), ×12, 35 cm⁻¹, 2.4 km/s, 0.57 ps, 1.7%; branch 1 at q = (0, 1/9, 1/3), ×6, 23 cm⁻¹, 2.6 km/s, 0.63 ps, 1.4%; branch 33 at q = (1/9, 0, 2/3), ×6, 675 cm⁻¹, 7.0 km/s, 0.14 ps, 1.3%; branch 33 at q = (0, 1/9, 2/3), ×6, 677 cm⁻¹, 7.1 km/s, 0.13 ps, 1.2%. The modes nearest Γ also stand for the longer waves that the mesh misses, so their shares, and those of the lowest frequencies, depend on the mesh. The four-phonon rates are sampled at random, so the lifetime and share of a mode that is scattered mostly that way can be far off.", "It would be 81% higher without four-phonon scattering, the same with one isotope of each element, and the same by relaxation times. Tunnelling between modes gives 87% of it, or 0.58 W/(m K), which is left out of the shares of the heat above. In grains of 100 nm, whose walls scatter every phonon, it is 0.66 W/(m K), or 100% as much. That includes 0.58 W/(m K) of tunnelling, which was calculated again with the walls' scattering added to the modes' widths. Of the heat in those grains, tunnelling aside, half is carried below 270 cm⁻¹ and nine tenths below 702, and the lowest three branches carry 22%. With tunnelling, the conductivity within such a grain is 0.68 W/(m K) along a, 0.68 along b and 0.63 along c. Tunnelling isn't calculated again for the mean values without four-phonon scattering and with one isotope of each element, but is held at 0.58 W/(m K).", "By the fitted force constants, the lowest optical mode at Γ is 45 cm⁻¹, moving the atoms mostly perpendicular to c, with 49% of its kinetic energy on O (33% on O2 and 16% on O1), 26% on As and 24% on Ga; and the lowest mode of the waves that double the cell, at q = (0, 0, 3/2), is 25 cm⁻¹, moving the atoms mostly perpendicular to c, with 33% of its kinetic energy on As, 28% on Eu, 20% on Ga and 19% on O (19% on O2). Under 40 cm⁻¹ the fit can be off by tens of cm⁻¹, and can hide a weak instability. A mode can be low because its atoms are heavy, so these shares needn't show which atom is held most loosely.", "At 600 K its phonons are strongly damped. Heat then also shifts their frequencies, which is left out, and can change the value by a third or more. The widths and the four-phonon share may be too high, and the conductivity too low, since the crystal has stiff bonds, with phonons up to 980 cm⁻¹, and where such bonds swing, as in a molecular ion, this method can overstate four-phonon scattering.", "A separate calculation of its harmonic spectrum, by frozen waves, found no imaginary mode at its own wavevectors.", "The remaining notes are on the crystal's structure and ground state.", "The magnetic order is undecided, since the lowest states are too close to rank with confidence."]}, "run_times": {"this_property": ["Drawing of randomly displaced supercells: 1 s on 4 vCPUs (AMD EPYC).", "r²SCAN single point, 122 runs (spin-polarised): from 10 s (48 atoms, 2×2×2 k-mesh) to 2.3 min (60 atoms, 16 k-points) on 16 vCPUs, summing to 67 min.", "PBEsol+U single point, 2 runs (12 atoms, spin-polarised): 13 s (49 k-points) and 30 s (196 k-points) on 4 vCPUs (Intel Xeon).", "PBEsol+U relaxation (12 atoms, 49 k-points, spin-polarised, 6 steps): 25 s on 4 vCPUs (Intel Xeon).", "PBEsol+U single point with band energies, 3 runs (12 atoms, 196 k-points, spin-polarised): from 43 s (bands at 26 k-points) to 48 s (bands at 30 k-points) on 4 vCPUs (Intel Xeon), summing to 2.3 min.", "PBEsol+U DFPT permittivity and Born charges with their ground state (12 atoms, 49 k-points, further k-points of its own for the field's response, spin-polarised): 11 s on 16 vCPUs (AMD EPYC).", "phono3py and FourPhonon, phonon Boltzmann transport with three-phonon scattering and randomly sampled four-phonon processes, after a fit of force constants to given forces (12 atoms, 729 three-phonon q-points): 3.1 min on 16 vCPUs (AMD EPYC).", "Together these used 19 vCPU-hours."]}}